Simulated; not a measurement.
{"formula": "Au6ZnAl", "space_group": "P-6m2", "property": "Bader charges", "method": {"name": "r²SCAN, with Bader's analysis of the density", "program": "our DFT code", "known_error": "In our tests on over 100 crystals, our DFT code's and VASP's mean charges of an element differed by 0.01 e in the median, and by about 0.3 e at most, in perchlorates, where our DFT code's match a calculation with all the electrons."}, "notes": ["A Bader charge is not an oxidation state: in a salt it's usually smaller, and in an alloy it also counts how the atoms share the space.", "Our own script averages the atoms' charges, and gives any maximum of the density on a bond between two like atoms of a non-metal or metalloid to those atoms.", "Electrons between the atoms, as in an electride, count as an atom's unless the density has a maximum there.", "The values leave out spin–orbit coupling."], "values": {"mean_charges_e": {"Au": -0.41, "Zn": 0.72, "Al": 1.73}, "mean_basin_volumes_Å3": {"Au": 19.0, "Zn": 11.4, "Al": 7.9}}, "structure": {"cell": {"a": 5.73, "c": 4.692}, "sites": [["Au", "3j", 0.4967, 0.5033, 0], ["Au", "3k", 0.836, 0.164, 0.5], ["Zn", "1a", 0, 0, 0], ["Al", "1d", "1/3", "2/3", 0.5]], "relaxed_in": "r²SCAN", "starting_structure": "a calculated one from the Open Quantum Materials Database"}, "ground_state": {"method": "r²SCAN", "program": "our DFT code", "energy_above_hull_meV_per_atom": 40, "magnetic_order": "none"}, "run_times": {"this_property": ["Our DFT code, r²SCAN single point with Bader charges (8 atoms, 891 k-points): 22 s on 4 vCPUs (AMD EPYC)."]}}